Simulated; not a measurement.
{"material": "amorphous Ba₂La₂O₅ on GaN", "family": "amorphous insulators on GaN and silicon carbide", "design": {"channel": "GaN", "host": "Ba", "guest": "La", "share": 0.5, "nitrogen": 0}, "what": "one cell of amorphous Ba₂La₂O₅", "formula": "Ba20La20O50", "method": "Quenched from the melt with the learned potential PET-MAD, which also gave the vibrations, and relaxed with its cell in r²SCAN (our DFT code). The gap with vibrations is from one snapshot, so its difference from the gap at rest is noisy. A gap is at Γ. It passes over one filled level for every 20 anions, and up to as many empty ones that are spread over fewer than ten atoms. The optical permittivity is from r²SCAN in VASP.", "check_against_measurements": {"summary": "Barriers for holes were compared with 18 photoemission values from three groups, mostly of simple oxides on GaN. A change of insulator within one group's values was 0.63 eV off, against 1.03 eV for predicting no change, but among the metal oxides alone it was hardly better than predicting no change. Barriers for electrons failed the same check (1.6 eV off, no better than no change), and oxynitrides, the interface's own dipole and the other properties are unchecked.", "properties": {"barrier for holes": {"bar": "missed, with an error in a change of 0.63 eV, where 0.5 was allowed and predicting no change gives 1.03", "least_change_taken_as_resolved": "0.65 eV"}}, "failed": {"barrier for electrons": "an error in a change of 1.63 eV, against a bar of 0.50 and 1.60 for predicting no change"}}, "known_limit": "Against 12 measured cases on GaN and SiC, ten of this method's conduction edges were within about 0.8 eV, as often high as low. MgO's was about 3 eV too low, and that of an oxide of Al and Ti 1.5 eV too high. So a change in the barrier for electrons between insulators was no better than predicting none.", "caveats": ["By our own rule, a cell is partly crystallised if its cations' strongest Bragg peak is over half a perfect crystal's. Glassy ones have 0.15 to 0.4 of it, and some lie between.", "The hybrid's gaps of these glasses can miss those of real films by about 2 eV either way. Silica's is 9.9 eV against a measured 8.9 (Afanas'ev and Stesmans, 2000), and MgO's barriers on GaN are 2.3 eV for holes and 0.1 for electrons, against a measured 1.2 and 2.8 (Supardan and colleagues, 2019)."], "quench_ps": 13.8, "partly_crystallised": false, "density_g_cm3": 5.286, "optical_permittivity_zz": 3.641, "gap_ev": {"r2scan": 2.63, "hse06": 3.53, "dielectric_dependent_pbe0": 4.45, "dielectric_dependent_pbe0_with_vibrations": 4.293}, "cations": {"Ba": {"anions_around": 5.15, "median_bond_angstrom": 2.667}, "La": {"anions_around": 5.45, "median_bond_angstrom": 2.394}}, "largest_force_left_ev_angstrom": 0.021, "structure_from_learned_potential": {"lattice_angstrom": [[12.564, 0.0, 0.0], [0.0, 12.564, 0.0], [0.0, 0.0, 12.564]], "sites_fractional": [["O", 0.2764, 0.4482, 0.5793], ["O", 0.0786, 0.1053, 0.5582], ["La", 0.1716, 0.9818, 0.3997], ["Ba", 0.177, 0.0022, 0.0272], ["O", 0.3696, 0.2186, 0.5961], ["Ba", 0.5651, 0.481, 0.3386], ["Ba", 0.7873, 0.6912, 0.9598], ["Ba", 0.9301, 0.4169, 0.4311], ["O", 0.9265, 0.833, 0.0082], ["La", 0.1987, 0.264, 0.8747], ["O", 0.0329, 0.1193, 0.8989], ["La", 0.4402, 0.231, 0.4197], ["O", 0.0882, 0.3674, 0.1135], ["Ba", 0.3314, 0.5146, 0.9955], ["La", 0.2689, 0.7433, 0.2551], ["La", 0.4069, 0.0571, 0.676], ["O", 0.3726, 0.3628, 0.3056], ["O", 0.9293, 0.5637, 0.2942], ["O", 0.1133, 0.2933, 0.7103], ["Ba", 0.3877, 0.0305, 0.2198], ["Ba", 0.6336, 0.9806, 0.0299], ["O", 0.2243, 0.8045, 0.4246], ["O", 0.8198, 0.3477, 0.0402], ["O", 0.2715, 0.1504, 0.3758], ["O", 0.0849, 0.7309, 0.6557], ["La", 0.1912, 0.2549, 0.5459], ["O", 0.8789, 0.243, 0.5537], ["O", 0.9321, 0.5654, 0.5712], ["O", 0.368, 0.3296, 0.8826], ["Ba", 0.6793, 0.2304, 0.5791], ["O", 0.2151, 0.9191, 0.2226], ["O", 0.5411, 0.3623, 0.4986], ["O", 0.548, 0.1249, 0.3135], ["O", 0.7408, 0.6446, 0.7572], ["La", 0.4305, 0.1623, 0.955], ["La", 0.1959, 0.2619, 0.2395], ["O", 0.2697, 0.181, 0.0751], ["O", 0.7459, 0.3802, 0.3056], ["O", 0.8841, 0.331, 0.8099], ["La", 0.8961, 0.9785, 0.9015], ["La", 0.3866, 0.8137, 0.5098], ["O", 0.5368, 0.0605, 0.8165], ["O", 0.4085, 0.6358, 0.3425], ["La", 0.7203, 0.2547, 0.8941], ["Ba", 0.0858, 0.7121, 0.9463], ["La", 0.9058, 0.7161, 0.6935], ["O", 0.7839, 0.1061, 0.7899], ["O", 0.2049, 0.6473, 0.1065], ["La", 0.9398, 0.1056, 0.4226], ["Ba", 0.9624, 0.2019, 0.089], ["La", 0.0746, 0.5368, 0.1881], ["O", 0.9394, 0.5712, 0.0574], ["Ba", 0.0303, 0.7138, 0.4437], ["Ba", 0.8735, 0.9089, 0.2068], ["Ba", 0.7924, 0.4667, 0.6922], ["O", 0.7814, 0.0672, 0.3446], ["O", 0.6812, 0.8574, 0.8758], ["Ba", 0.5375, 0.7419, 0.1858], ["O", 0.5878, 0.0498, 0.5649], ["Ba", 0.125, 0.9257, 0.6974], ["La", 0.6263, 0.9771, 0.3834], ["La", 0.2861, 0.4958, 0.4074], ["La", 0.9762, 0.4395, 0.9354], ["Ba", 0.5575, 0.6894, 0.7781], ["Ba", 0.7032, 0.2067, 0.2059], ["Ba", 0.4428, 0.3836, 0.6912], ["O", 0.4873, 0.8527, 0.6761], ["O", 0.8274, 0.0544, 0.0635], ["O", 0.0428, 0.1485, 0.2735], ["Ba", 0.3848, 0.8584, 0.8846], ["O", 0.1638, 0.6112, 0.3334], ["La", 0.9573, 0.1885, 0.7155], ["O", 0.2976, 0.1036, 0.8237], ["O", 0.4445, 0.6698, 0.9421], ["O", 0.5997, 0.1897, 0.024], ["O", 0.6575, 0.5962, 0.1675], ["Ba", 0.1212, 0.5252, 0.6909], ["O", 0.9949, 0.9245, 0.3941], ["O", 0.9123, 0.8985, 0.7354], ["O", 0.6398, 0.3374, 0.7545], ["O", 0.4229, 0.9803, 0.0347], ["La", 0.8015, 0.4932, 0.1732], ["O", 0.4587, 0.8806, 0.359], ["O", 0.6697, 0.8857, 0.2186], ["La", 0.6632, 0.966, 0.7287], ["O", 0.2959, 0.9584, 0.5647], ["O", 0.1577, 0.4596, 0.8883], ["O", 0.1373, 0.3652, 0.3941], ["O", 0.9504, 0.5906, 0.8268], ["O", 0.1887, 0.8678, 0.8832]]}, "structure_after_r2scan": {"lattice_angstrom": [[12.934, -0.144, -0.077], [-0.144, 12.683, -0.237], [-0.077, -0.237, 12.118]], "sites_fractional": [["O", 0.2893, 0.4614, 0.5976], ["O", 0.0812, 0.1067, 0.5609], ["La", 0.1731, 0.9774, 0.4042], ["Ba", 0.1736, 0.008, 0.0159], ["O", 0.3693, 0.2296, 0.5947], ["Ba", 0.5675, 0.4882, 0.3426], ["Ba", 0.7978, 0.6814, 0.9649], ["Ba", 0.9373, 0.4029, 0.4294], ["O", 0.9255, 0.8288, 0.0062], ["La", 0.204, 0.2863, 0.8981], ["O", 0.0181, 0.0996, 0.8953], ["La", 0.4366, 0.2396, 0.4139], ["O", 0.0974, 0.3558, 0.0906], ["Ba", 0.3342, 0.5369, 0.9926], ["La", 0.2727, 0.7455, 0.2544], ["La", 0.3992, 0.0711, 0.6736], ["O", 0.3679, 0.3687, 0.3066], ["O", 0.9467, 0.5487, 0.2938], ["O", 0.1083, 0.2988, 0.7258], ["Ba", 0.3805, 0.0317, 0.2212], ["Ba", 0.624, 0.9828, 0.0273], ["O", 0.2195, 0.8034, 0.4257], ["O", 0.8199, 0.3439, 0.0484], ["O", 0.2667, 0.152, 0.3761], ["O", 0.0785, 0.7193, 0.657], ["La", 0.1921, 0.2568, 0.5568], ["O", 0.8821, 0.2361, 0.5536], ["O", 0.9272, 0.5572, 0.5628], ["O", 0.3674, 0.3466, 0.9004], ["Ba", 0.6839, 0.2274, 0.552], ["O", 0.2164, 0.9178, 0.2215], ["O", 0.5417, 0.3676, 0.4991], ["O", 0.5487, 0.1286, 0.3133], ["O", 0.7384, 0.6311, 0.7551], ["La", 0.4281, 0.1701, 0.9616], ["La", 0.1913, 0.261, 0.2421], ["O", 0.2697, 0.1851, 0.0786], ["O", 0.7457, 0.3839, 0.3177], ["O", 0.8811, 0.3224, 0.8126], ["La", 0.8781, 0.9656, 0.8923], ["La", 0.3922, 0.8112, 0.5046], ["O", 0.5247, 0.051, 0.8185], ["O", 0.4104, 0.6439, 0.3627], ["La", 0.7207, 0.2471, 0.8916], ["Ba", 0.0855, 0.7139, 0.9411], ["La", 0.9029, 0.7041, 0.6878], ["O", 0.7783, 0.0977, 0.7833], ["O", 0.2016, 0.6512, 0.1019], ["La", 0.9424, 0.1004, 0.4226], ["Ba", 0.9553, 0.1991, 0.0778], ["La", 0.0836, 0.5291, 0.1785], ["O", 0.9407, 0.5659, 0.0597], ["Ba", 0.0335, 0.7048, 0.4357], ["Ba", 0.8645, 0.9121, 0.2041], ["Ba", 0.7912, 0.4551, 0.6882], ["O", 0.7747, 0.0684, 0.3614], ["O", 0.6919, 0.8618, 0.8691], ["Ba", 0.5402, 0.7344, 0.1773], ["O", 0.5739, 0.0548, 0.5634], ["Ba", 0.1201, 0.9156, 0.6924], ["La", 0.6172, 0.9792, 0.3784], ["La", 0.2915, 0.5008, 0.4177], ["La", 0.979, 0.4381, 0.9276], ["Ba", 0.5729, 0.7008, 0.7936], ["Ba", 0.7069, 0.2065, 0.2088], ["Ba", 0.4533, 0.3875, 0.698], ["O", 0.5005, 0.8361, 0.6651], ["O", 0.8153, 0.0532, 0.0654], ["O", 0.0321, 0.1613, 0.2704], ["Ba", 0.386, 0.8644, 0.8764], ["O", 0.1739, 0.6047, 0.3285], ["La", 0.961, 0.1823, 0.7196], ["O", 0.2964, 0.1249, 0.8254], ["O", 0.458, 0.6962, 0.9704], ["O", 0.599, 0.192, 0.0256], ["O", 0.6653, 0.5928, 0.1751], ["Ba", 0.1196, 0.5224, 0.6875], ["O", 0.9985, 0.9235, 0.3913], ["O", 0.9198, 0.8853, 0.7256], ["O", 0.6429, 0.3259, 0.7489], ["O", 0.4152, 0.9941, 0.0289], ["La", 0.8057, 0.4902, 0.1792], ["O", 0.4528, 0.8811, 0.3466], ["O", 0.6663, 0.8856, 0.2129], ["La", 0.6471, 0.9705, 0.7184], ["O", 0.298, 0.9559, 0.5717], ["O", 0.1593, 0.4833, 0.893], ["O", 0.1454, 0.366, 0.4082], ["O", 0.945, 0.5838, 0.8248], ["O", 0.1971, 0.8642, 0.8769]]}, "run_times": ["r²SCAN and HSE06 on the channel's crystal in our DFT code (4 atoms): 11 s on 16 vCPUs (Intel Xeon).", "melt, quench and vibrations of the glass with PET-MAD, 6 runs (90 atoms): 2,168 to 2,321 s each on 4 vCPUs (AMD EPYC).", "r²SCAN relaxation of the glass in our DFT code, 6 runs (90 atoms): 273 to 904 s each on 16 vCPUs (AMD EPYC, Intel Xeon).", "levels of the glass in our DFT code, once with HSE06 and twice with dielectric-dependent PBE0, 6 runs (90 atoms): 292 to 607 s each on 16 vCPUs (AMD EPYC, Intel Xeon).", "melt and quench of the insulator on the channel with PET-MAD, 10 runs (267 atoms): 807 to 1,455 s each on 16 vCPUs (AMD EPYC).", "r²SCAN relaxation of the stack in our DFT code, 10 runs (357 atoms): 957 to 1,558 s each on 16 vCPUs (Intel Xeon)."]}